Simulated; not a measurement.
{"formula": "VNi5Pt6", "space_group": "Cmmm", "property": "magnetic ground state among collinear orders", "method": {"name": "r²SCAN", "program": "dft", "known_error": "On metals of V to Ni other than oxides and halides in our tests, it told rightly whether a magnet has a net moment or is an antiferromagnet in 82 of 96, made strong magnets' net moments 14% too large on average, and gave moments to 13 of 22 that have no magnetic order. Its competing phases and elements may have used any of our builds. Put on one zero, their energies agreed within 0.13 meV per atom in nine of ten, but about one magnetic run in fifty ended in another state."}, "notes": ["The moments are spins alone, and a site's is that within a sphere whose radius is about 0.4 of its atom's shortest bond.", "A label such as Ni1 counts that element's sites, in the structure's order.", "The values with spin–orbit coupling rest on a further run, with no atom moved and the spins started along c. All the others leave it out.", "Moments that are too large can reverse the polarisation's sign, as they do in iron.", "In our tests r²SCAN made most magnetic metals' net moments too large, a few by over half. A weak moment can be several times too large, and even a large one may not be real."], "caution": "Some of these results are doubtful; see the notes after them.", "values": {"magnetic_order": "ferrimagnetic", "kind_of_order_is_decided_in_this_method": true, "net_moment_μB_per_formula_unit": 4.47, "magnetisation_T": 0.33, "site_moments_μB": {"V": -0.76, "Ni1": 0.9, "Ni2": 0.75, "Ni3": 0.92, "Pt1": 0.22, "Pt2": 0.25}, "spin_polarisation_at_fermi_level_percent": -56, "with_spin_orbit": {"sizes_of_spin_moments_μB": {"V": 0.69, "Ni": {"from": 0.71, "to": 0.9}, "Pt": 0.23}, "net_spin_moment_μB_per_formula_unit": 4.34}, "without_it_on_the_same_k_points": {"sizes_of_spin_moments_μB": {"V": 0.74, "Ni": {"from": 0.76, "to": 0.92}, "Pt": 0.24}, "net_spin_moment_μB_per_formula_unit": 4.52}, "list_of_orders": [{"order": "the ground state's order (spins opposed in none of the Ni1–Ni3 pairs at 2.66 Å, all of the Ni2–V pairs at 2.69 Å, none of the Ni2–Ni2 pairs at 2.72 Å and all of the Ni1–V pairs at 3.63 Å)", "energy_meV_per_magnetic_atom": 0}, {"order": "spins opposed in all of the Ni1–Ni3 pairs at 2.66 Å, all of the Ni2–V pairs at 2.69 Å, none of the Ni2–Ni2 pairs at 2.72 Å and none of the Ni1–V pairs at 3.63 Å (0.5 μB on V)", "energy_meV_per_magnetic_atom": 19.6}, {"order": "spins opposed in none of the Ni1–Ni3 pairs at 2.66 Å, all of the Ni2–V pairs at 2.69 Å, none of the Ni2–Ni2 pairs at 2.72 Å and half of the Ni1–V pairs at 3.63 Å (0.3 μB on V)", "energy_meV_per_magnetic_atom": 20}]}, "structure": {"cell": {"a": 3.816, "b": 11.453, "c": 7.26}, "sites": [["V", "2a", 0, 0, 0], ["Ni", "2d", 0, 0, 0.5], ["Ni", "4i", 0, 0.3347, 0], ["Ni", "4j", 0, 0.3383, 0.5], ["Pt", "4l", 0, 0.5, 0.2436], ["Pt", "8n", 0, 0.1671, 0.2508]], "relaxed_in": "r²SCAN", "starting_structure": "a calculated one from the Alexandria database"}, "ground_state": {"method": "r²SCAN", "program": "dft", "energy_above_hull_meV_per_atom": 0}, "notes_on_the_results": {"notes": ["By their coarse meshes of k-points, the list's energies can be several meV off.", "The polarisation is averaged over about 0.1 eV, and is negative since it favours the minority spin.", "Spins are parallel out to 2.66 Å, and opposed in all of the Ni2–V pairs at 2.69 Å and in none of the Ni2–Ni2 pairs at 2.72 Å.", "This is the lowest state found from 42 collinear starts. The list's distances and energies, per V or Ni atom, are from rougher runs with fewer k-points, on the structure relaxed from parallel spins. Some spins of a parallel start turned over by themselves, so there is no relaxed parallel state to compare with. The list leaves out further states, from +29 up."]}}